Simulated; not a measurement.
{"formula": "RhGeTe3", "space_group": "R-3", "property": "point defect", "of": {"defect": "As on Te's site"}, "method": {"name": "HSE06 supercell at one k-point, with the atoms held where r²SCAN+rVV10 left them after a search in PBEsol, and corrected for its size", "program": "VASP 6.6.1, with our DFT code for the band gap and the permittivities, our DFT code for the step to the valence-band top, and pydefect 0.10.1 for the correction", "known_error": "Only two deep acceptors' levels were checked, which were 0.06 and 0.13 eV deeper than measured. Any check of this hybrid's levels against measurement, here or in the notes, used r²SCAN's step from the supercell's highest filled level to the valence-band top. None was repeated with the hybrid's own step, which is used here. That step is calculated in our DFT code, and is taken to be the same in VASP."}, "notes": ["Charges from +1 to −1 were calculated, in a supercell of 50 atoms whose images lie 10.3 Å apart. There, at one mean-value k-point, away from Γ, VASP relaxed eight defect structures with PBEsol, and then, with r²SCAN+rVV10, the best at each charge that the defect held. A relaxation stops, often at its first step in the second functional, once it is predicted to gain under 4 meV more in the first or 8 meV in the second, and that gain is counted. One that runs out of steps may have up to 50 meV left. The size correction (after Kumagai and Oba) uses a static permittivity of 12 to 21 by axis.", "This method has missed carriers that trap themselves on low-spin Co in its oxides, so it may miss one on Rh here, and a level near a band edge may in truth be deeper.", "Only the nearest neighbours are listed, so longer bonds may be left out.", "The remaining notes are on the crystal's structure and ground state.", "With spin–orbit coupling a gap in r²SCAN+rVV10 is usually too narrow, so it needn't be nearer the real one than the gap without."], "caution": "Some of these results are doubtful; see the notes after them.", "structure": {"cell": {"a": 6.815, "c": 19.986}, "sites": [["Rh", "6c", 0, 0, 0.1652], ["Ge", "6c", 0, 0, 0.4403], ["Te", "18f", 0.0042, 0.3801, 0.4192]], "relaxed_in": "r²SCAN+rVV10", "starting_structure": "a calculated one from the Alexandria database"}, "values": {"host_band_gap_eV": 0.6, "stable_charges": [0, -1], "transition_levels": [{"charges": "0/-1", "above_valence_band_eV": null, "below_conduction_band_eV": null}]}, "ground_state": {"method": "r²SCAN+rVV10", "program": "our DFT code", "energy_above_hull_meV_per_atom": 26, "magnetic_order": "none"}, "notes_on_the_results": {"notes": ["VASP then ran HSE06 on three of the defect's structures and on the perfect cell, with the atoms held. Those are the states that were stable in r²SCAN or might become so, and the hybrid hasn't tested any other charge. The valence-band top is the perfect cell's highest level, moved by HSE06's own step from its k-point to the true top, and the gap of 0.6 eV is HSE06's by our DFT code. These values leave out spin–orbit coupling, which narrows the ground state's gap by 0.20 eV. The step from the perfect cell's highest filled level to the valence-band top is 0.25 eV, by two HSE06 runs in our DFT code on r²SCAN+rVV10's structures: the perfect supercell at its one k-point, and the crystal's own cell on a k-mesh. Having only one k-point shifts that level, usually downwards through the exact exchange, and counting the step from it cancels that error.", "A carrier that is widely spread in r²SCAN isn't shown to be localised in the hybrid. In so small a cell its exchange with itself and the size correction then make its level too deep, so that isn't settled. In our tests such acceptors came out 0.15 to 0.35 eV deeper than measured.", "As the Fermi level rises through the gap, the defect's charge goes from 0 to −1. (0/−1) isn't settled, and came out 0.15 eV above the valence-band top and 0.45 eV below the conduction-band bottom. No positive state was found to be stable in the gap (though the crossing (+1/0) lies only 0.08 eV inside the valence band).", "At a charge of −1, it has 2 Rh at 2.51 Å and 1 Ge at 2.51 Å, where Te had 1 Ge at 2.61 Å and 2 Rh at 2.68 Å. At a charge of 0, with one unpaired electron and 42% of the atoms' spin on one As and one Rh, it has 2 Rh at 2.45 to 2.49 Å and 1 Ge at 2.49 Å, where Te had 1 Ge at 2.61 Å and 2 Rh at 2.68 Å.", "The remaining notes are on the crystal's structure and ground state.", "In r²SCAN+rVV10, a gap as narrow as this crystal's is often half the real one, or less."]}, "run_times": {"this_property": ["Our DFT code, r²SCAN single point, 2 runs (10 atoms): 9 s (50 k-points) and 17 s (196 k-points) on 4 vCPUs (AMD EPYC).", "Our DFT code, r²SCAN single point with band energies (10 atoms, 98 k-points, bands at 91 k-points): 9 s on 16 vCPUs (AMD EPYC).", "Our DFT code, r²SCAN single point with band energies, 4 runs (10 atoms, 98 k-points): from 13 s (bands at 15 k-points) to 21 s (bands at 45 k-points) on 4 vCPUs (AMD EPYC), summing to 65 s.", "Our DFT code, HSE06 single point with band energies (10 atoms, 4×4×4 k-mesh, bands at 3 k-points): 2.5 min on 16 vCPUs (Intel Xeon).", "Our DFT code, HSE06 single point (10 atoms, 4×4×4 k-mesh): 84 s on 16 vCPUs (Intel Xeon).", "Our DFT code, r²SCAN single point with band energies (10 atoms, 81 k-points, bands at 4 k-points): 15 s on 4 vCPUs (Intel Xeon).", "Our DFT code, r²SCAN DFPT Γ-point phonons, permittivity and Born charges with their ground state (10 atoms, 196 k-points, further k-points of its own for the field's response): 5.4 min on 16 vCPUs (Intel Xeon).", "pydefect, finite-size charge corrections, 10 runs: 2 to 3 s each on 4 vCPUs (AMD EPYC), summing to 24 s.", "Our DFT code, HSE06 single point of the perfect supercell for the step to the valence-band top (50 atoms, 1 k-point): 36 s on 16 vCPUs (Intel Xeon).", "Our DFT code, HSE06 single point with band edges for the step to the valence-band top (10 atoms, 100 k-points): 74 s on 16 vCPUs (Intel Xeon).", "Its runs, timed or not, include those on the perfect crystal, and the semilocal search for the defect's structures."]}}